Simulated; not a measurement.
{"formula": "Cu3Mn4O12", "space_group": "Im-3", "property": "magnetic ground state among collinear orders", "method": {"name": "r²SCAN+U (U = 1.7 eV on Mn)", "program": "dft", "known_error": "On oxides and halides with a U in our tests, it told rightly whether a magnet has a net moment or is an antiferromagnet in 158 of 184, missed measured ordered moments by 0.3 μB on average, and gave an order to 10 of 11 that really have none. Its competing phases and elements may have used any of our builds. Put on one zero, their energies agreed within 0.13 meV per atom in nine of ten, but about one magnetic run in fifty ended in another state."}, "notes": ["The moments are spins alone, and a site's is that within a sphere whose radius is about 0.4 of its atom's shortest bond.", "The polarisation is averaged over about 0.1 eV.", "Moments that are too large can reverse the polarisation's sign, as they do in iron.", "r²SCAN binds monovalent Cu in oxides too weakly against divalent Cu and the metal, by about 0.1 eV for each Cu atom in our test against measurement. So it makes Cu₂O unstable against CuO and Cu, though the real one is stable."], "caution": "Some of these results are doubtful; see the notes after them.", "structure": {"cell": {"a": 7.117}, "sites": [["Cu", "6b", 0, 0.5, 0.5], ["Mn", "8c", 0.25, 0.25, 0.25], ["O", "24g", 0, 0.1817, 0.3138]], "relaxed_in": "r²SCAN+U (U = 1.7 eV on Mn)", "starting_structure": "a calculated one from the Alexandria database"}, "values": {"magnetic_order": "ferrimagnetic", "kind_of_order_is_decided_in_this_method": true, "net_moment_μB_per_formula_unit": 0.72, "magnetisation_T": 0.047, "site_moments_μB": {"Cu": [0.32, 0.09, 0.03], "Mn": [2.62, -2.52]}, "spin_polarisation_at_fermi_level_percent": 62, "list_of_orders": [{"order": "the ground state's order (spins opposed in 2/3 of the Mn–Mn pairs at 3.57 Å and 2/3 at 5.05 Å)", "energy_meV_per_magnetic_atom": -30}, {"order": "spins opposed in 1/3 of the Mn–Mn pairs at 3.57 Å and 2/3 at 5.05 Å", "energy_meV_per_magnetic_atom": -25}, {"order": "spins opposed in half of the Mn–Mn pairs at 3.57 Å and half at 5.05 Å", "energy_meV_per_magnetic_atom": -24}, {"order": "spins opposed in all of the Mn–Mn pairs at 3.57 Å and none at 5.05 Å", "energy_meV_per_magnetic_atom": -21}, {"order": "parallel spins", "energy_meV_per_magnetic_atom": 0}]}, "ground_state": {"method": "r²SCAN+U", "program": "dft", "energy_above_hull_meV_per_atom": 53}, "notes_on_the_results": {"notes": ["By their coarse meshes of k-points, the list's energies can be several meV off.", "Spins are opposed in 2/3 of the Mn–Mn pairs at 3.56 Å and in 2/3 at 5.03 Å.", "This is the lowest state found from 15 collinear starts. The list's distances and energies, per Mn, are from rougher runs with fewer k-points, on the structure relaxed from parallel spins. With the two compared states relaxed and with the full k-points, this state lies 28 meV per Mn below parallel spins. The list leaves out further states, from −11.0 up.", "In its magnetic order, a distortion strains the crystal by up to 0.5% and shifts atoms by up to 0.01 Å, which is averaged out in the structure that is given. Before that averaging, Mn has 6 O (2 at 1.88, 2 at 1.90 and 2 at 1.91 Å).", "The electrons with a U may settle in several states, and this is the lowest that a search found in this cell.", "The crystal comes out as a metal with its U, which suits insulators: a U favours moments, and an order of charges or orbitals that would open a gap can be missed."]}}